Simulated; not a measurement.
{"formula": "AuSH", "space_group": "Aem2", "property": "orbital make-up of the electronic states", "method": {"name": "r²SCAN+rVV10, with Löwdin's projections of the states", "program": "our DFT code", "known_error": "In our tests on 61 crystals, our DFT code and VASP agreed within 0.05 eV on a centre and 1 point on a share nine times in ten, but another choice of orbitals often changes a share by 10 to 60% of itself, and typically moves a centre by 0.1 eV, or by 0.3 for an early metal's d and 0.7 for a metal's p."}, "notes": ["Our DFT code projects the states on free atoms' orbitals, made orthogonal by Löwdin's method, and our own script averages over energy, so counts and shares are approximate.", "A shell's centre is the mean energy of the middle 80% of its filled states, over all its element's atoms, and its marks are the means around their 10% and 90% points. Its count includes its share of the bonds, so a formally empty shell has one too.", "Energies are from the valence-band top, and states are counted down to −12 eV, or −17 for S 3p. A shell may have gaps between its marks, so its centre is a mean and needn't be a level. Weight in a distant band can pull a mark far out, and the centre too.", "The shares of the highest filled and the lowest empty state are means over any states that are degenerate with them. Those within 0.3 eV can differ, since a flatter band nearby can outweigh that state.", "These states are calculated without spin–orbit coupling, which would split Au 5d.", "The remaining notes are on the crystal's structure and ground state.", "The gap in r²SCAN+rVV10 is typically 20 to 30% too narrow, by our tests.", "With spin–orbit coupling a gap in r²SCAN+rVV10 is usually too narrow, so it needn't be nearer the real one than the gap without."], "caution": "Some of these results are doubtful; see the notes after them.", "structure": {"cell": {"a": 4.968, "b": 6.996, "c": 6.16}, "sites": [["Au", "4a", 0, 0, 0], ["H", "4c", 0.4011, 0.25, 0.1936], ["S", "4c", 0.3026, 0.25, 0.9875]], "relaxed_in": "r²SCAN+rVV10", "starting_structure": "a calculated one from the Open Quantum Materials Database"}, "values": {"filled_shells": {"Au 5d": {"electrons_per_atom": 9.6, "centre_eV": -3.66, "lower_mark_eV": -5.8, "upper_mark_eV": -2.3}, "H 1s": {"electrons_per_atom": 0.6, "centre_eV": -6.73, "lower_mark_eV": -7.7, "upper_mark_eV": -3.3}, "S 3p": {"electrons_per_atom": 4.5, "centre_eV": -4.7, "lower_mark_eV": -7.5, "upper_mark_eV": -1.9}}, "shares_within_0.3_eV_of_the_valence_band_top_percent": {"Au 5d": 49, "S 3p": 29, "the rest": 22}, "shares_within_0.3_eV_of_the_conduction_band_bottom_percent": {"S 3p": 18, "H 1s": 12, "Au 5d": 5, "the rest": 65}, "shares_of_the_highest_filled_state_percent": {"Au 5d": 49, "S 3p": 32, "the rest": 19}, "shares_of_the_lowest_empty_state_percent": {"S 3p": 19, "H 1s": 15, "Au 5d": 3, "the rest": 63}}, "ground_state": {"method": "r²SCAN+rVV10", "program": "our DFT code", "energy_above_hull_meV_per_atom": 0, "magnetic_order": "none"}, "notes_on_the_results": {"notes": ["The rest of the states lies in shells that aren't named, such as most elements' outer s, or in no orbital, as between the atoms. At the conduction-band bottom it is so large that the named shells are a poor description. Most metals' empty p shells aren't projected on, so their neighbours' counts and shares take in part of that weight."]}, "run_times": {"this_property": ["Our DFT code, r²SCAN+rVV10 single point with density of states (6 atoms, 180 k-points, 1,584-point k-mesh for the density of states): 7 s on 16 vCPUs (AMD EPYC)."]}}